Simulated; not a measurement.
{"formula": "Y3ScSb2", "space_group": "Ibam", "property": "relaxed structure and formation energy", "method": {"name": "r²SCAN+rVV10", "program": "dft", "known_error": "On compounds with a large volume per atom in our tests, it missed measured formation enthalpies by 0.06 eV per atom and volumes by 1.7% on average. Its competing phases and elements may have used any of our builds. Put on one zero, their energies agreed within 0.13 meV per atom in nine of ten, but about one magnetic run in fifty ended in another state."}, "notes": ["A learned potential took the relaxation's first steps, and DFT finished it. No distortion of lower symmetry was looked for, except any that an order of spins or orbitals brings, so the crystal may be unstable against one.", "The values with spin–orbit coupling rest on a further run, with no atom moved and the spins started along c. All the others leave it out.", "The hull is built from a list of measured and predicted phases of these elements, in the same method. Most of those were relaxed by a learned potential and then loosely by DFT, which in a few left the potential's cell as it was.", "In our tests the cohesive energies of 22 transition metals missed by 0.4 eV per atom on average, and a compound carries its elements' errors in proportion.", "The states at the Fermi level are averaged over about 0.1 eV.", "A label such as Y1 counts that element's sites, in the structure's order.", "The formation energy is relative to hcp Y (ferromagnetic in r²SCAN+rVV10, unlike the real metal; the moments lower that metal by about 40 meV per Y atom), hcp Sc (ferromagnetic in r²SCAN+rVV10, unlike the real metal; the moments lower that metal by about 40 meV per Sc atom) and rhombohedral Sb.", "Our list of phases has no other structure of this formula, so none was compared."], "caution": "Some of these results are doubtful; see the notes after them.", "values": {"formation_energy_eV_per_atom": -0.998, "energy_above_hull_meV_per_atom": 13, "cohesive_energy_eV_per_atom": 4.8, "band_gap_eV": 0.0, "states_at_fermi_level_per_eV_per_atom": 0.63, "unenhanced_sommerfeld_coefficient_mJ_per_K2_per_mol_of_atoms": 1.49, "density_g_per_cm3": 5.75, "volume_Å3_per_atom": 26.75, "magnetic_order": "ferromagnetic", "kind_of_order_is_decided_in_this_method": false, "net_moment_μB_per_formula_unit": 0.54, "formation_energy_with_spin_orbit_eV_per_atom": -0.998, "band_gap_with_spin_orbit_eV": 0.0, "states_at_fermi_level_with_spin_orbit_per_eV_per_atom": 0.63, "dimensions_of_bonding": 3, "is_polar": false, "nearest_neighbours_Å": {"Y–Sc": 3.1, "Y–Sb": 3.12}, "neighbours": {"Y1": "2 Sc at 3.10 Å, 6 Y (2 at 3.11 and 4 at 3.65 Å) and 4 Sb at 3.18 Å [distorted cuboctahedron]", "Y2": "5 Sb at 3.12 to 3.21 Å, 2 Y at 3.65 Å and 2 Sc at 3.65 Å", "Sc": "6 Y (2 at 3.10 and 4 at 3.65 Å), 2 Sc at 3.11 Å and 4 Sb at 3.14 Å [distorted cuboctahedron]", "Sb": "7 Y at 3.12 to 3.21 Å and 2 Sc at 3.14 Å"}, "lowest_mixture_of_other_formulas": [{"formula": "YScSb", "space_group": "P4/nmm", "share_of_atoms": 0.5, "formation_energy_eV_per_atom": -1.03, "structure_is_by_analogy": true}, {"formula": "Y5Sb3", "space_group": "P6_3/mcm", "share_of_atoms": 0.444, "formation_energy_eV_per_atom": -1.117, "structure_is_from": "the Materials Project"}, {"formula": "Y", "share_of_atoms": 0.056}], "energy_above_that_mixture_meV_per_atom": 13}, "structure": {"cell": {"a": 6.209, "b": 16.628, "c": 6.217}, "sites": [["Y", "4a", 0, 0, 0.25], ["Y", "8j", 0.2497, 0.1756, 0], ["Sc", "4b", 0.5, 0, 0.25], ["Sb", "8j", 0.2442, 0.3635, 0]], "relaxed_in": "r²SCAN+rVV10", "before_relaxation": {"source": "a calculated one from the Alexandria database", "space_group": "Ibam", "cell": {"a": 6.247, "b": 16.691, "c": 6.239}, "sites": [["Y", "4a", 0, 0, 0.25], ["Y", "8j", 0.2492, 0.1751, 0], ["Sc", "4b", 0.5, 0, 0.25], ["Sb", "8j", 0.2435, 0.3634, 0]]}}, "notes_on_the_results": {"notes": ["The magnetic order is undecided, since the lowest states are too close to rank with confidence. DFT often gives a metal weak moments that the real one lacks, so this one's may not be real."]}, "run_times": {"relaxation_and_ground_state": ["The learned potential PET-MAD, first guess at the structure, which DFT may not use (12 atoms): 11 s on 4 vCPUs (Intel Xeon).", "r²SCAN+rVV10 single point, 2 runs (12 atoms): 15 s (147 k-points, light settings) and 18 s (32 k-points, spin-polarised) on 4 vCPUs (AMD EPYC).", "r²SCAN+rVV10 single point, 23 runs (spin-polarised): from 11 s (12 atoms, 240 k-points, light settings) to 4.3 min (24 atoms, 120 k-points, light settings) on 16 vCPUs (AMD EPYC), summing to 27 min.", "r²SCAN+rVV10 relaxation (12 atoms, 120 k-points, spin-polarised, 5 steps): 25 s on 16 vCPUs (AMD EPYC).", "r²SCAN+rVV10 single point with band energies (12 atoms, 256 k-points, bands at 143 k-points, spin-polarised): 45 s on 16 vCPUs (AMD EPYC).", "r²SCAN+rVV10 single point with density of states (12 atoms, 64 k-points, 512-point k-mesh for the density of states, spin-polarised): 24 s on 16 vCPUs (AMD EPYC).", "r²SCAN+rVV10+SOC single point with density of states (12 atoms, 64 k-points, 512-point k-mesh for the density of states): 55 s on 16 vCPUs (AMD EPYC).", "Together these used 7.9 vCPU-hours."]}}